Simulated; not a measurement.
{"formula": "Hf2Al3", "space_group": "Fdd2", "property": "electric field gradients and quadrupole couplings", "method": {"name": "r²SCAN", "program": "dft", "known_error": "In our tests on 74 crystals, 83 quadrupole couplings of various elements lay typically 10% from the measured ones, and within 25% four times in five, though small ones can be far off."}, "notes": ["The gradients are for atoms at rest. Vzz is the tensor's principal value of largest size. A coupling is the size of eQVzz/h, for the isotope's tabulated quadrupole moment Q (Stone, IAEA, INDC(NDS)-0833, 2021). A site's number counts its element's sites in the structure's order.", "Spin–orbit coupling is left out, which can move the gradients at and beside Hf. In our tests it moved some heavy elements' by next to nothing, and Bi's in Bi₂Se₃ by over half."], "caution": "Some of these results are doubtful; see the notes after them.", "values": {"sites": {"Hf": {"Vzz_1e21_V_per_m2": -7.73, "asymmetry": 0.48, "isotope": "177Hf", "quadrupole_coupling_size_MHz": 630, "highest_NQR_line_MHz": 132}, "Al1": {"Vzz_1e21_V_per_m2": 2.02, "asymmetry": 0.92, "Vzz_axis": "along c", "isotope": "27Al", "quadrupole_coupling_size_MHz": 7.18, "highest_NQR_line_MHz": 1.92}, "Al2": {"Vzz_1e21_V_per_m2": 2.2, "asymmetry": 0.69, "Vzz_axis": "at 37° to its shortest bond (to Al)", "isotope": "27Al", "quadrupole_coupling_size_MHz": 7.8, "highest_NQR_line_MHz": 2.17}}}, "structure": {"cell": {"a": 9.491, "b": 13.766, "c": 5.496}, "sites": [["Hf", "16b", 0.0665, 0.1971, 0], ["Al", "8a", 0, 0, 0.1347], ["Al", "16b", 0.068, 0.1147, 0.5084]], "relaxed_in": "r²SCAN", "starting_structure": "a calculated one from the Materials Project"}, "ground_state": {"method": "r²SCAN", "program": "dft", "energy_above_hull_meV_per_atom": 20, "magnetic_order": "none"}, "notes_on_the_results": {"notes": ["By Löwdin's projections, Al1's p orbital along the axis of Vzz holds 0.71 electrons, and the two across it 0.79 each on average; Al2's p orbital along the axis of Vzz holds 0.66 electrons, and the two across it 0.84 each on average. These counts move charge from anions to cations, so they compare only between sites with like neighbours, and to about 0.03 electron. In our tests an imbalance of under 0.2 electron followed the gradient poorly.", "At Hf, a coarser mesh of k-points may change the gradient by up to a quarter, or by 0.04 × 10²¹ V/m² where it is small.", "Where the asymmetry is near 1, Vzz's sign and axis say little."]}, "run_times": {"this_property": ["r²SCAN single point with electric field gradients, 2 runs (10 atoms): 13 s (1,080 k-points) and 28 s (2,160 k-points) on 16 vCPUs (AMD EPYC).", "r²SCAN single point (10 atoms, 480 k-points): 36 s on 4 vCPUs (Intel Xeon).", "Together these used 13 vCPU-minutes."]}}